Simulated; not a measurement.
{"material": "amorphous W₆₅Si₃₅", "family": "amorphous metals", "design": {"base": "W", "second": "Si", "second_percent": 35, "third": null, "third_percent": 0, "fourth": null, "fourth_percent": 0}, "nominal_atomic_percent": {"Si": 35.0, "W": 65.0}, "method": "One cell of this glass, which learned potentials quenched from the melt and DFT then relaxed. One cell's values scatter about the glass's. So fast a quench leaves more disorder than a real glass has, and the composition may really crystallise or unmix. VASP then calculated the cells in r²SCAN at one k-point, without spin. A cell counts as relaxed if no force is over 0.15 eV/Å. For the moduli, our DFT code relaxed the atoms of this cell further, to a tolerance of 0.01 eV/Å, in r²SCAN at one k-point, at VASP's volume and with spin treated as in VASP. No atom moved by more than 0.02 Å. Our DFT code then relaxed the atoms again under each of six strains, at ±1%. A cell gives no moduli if an atom then moves by over 0.15 Å. One k-point is coarse for a metal, so a finer mesh could move the moduli either way. The moduli are Voigt's averages, an upper bound. Neighbours are counted within the mean of their solid-angle shells, and their means are over the atoms. The mean bond length averages each kind of bond's median. The formation energy is from the elements' crystals and molecules, whose runs had their own cutoff and k-meshes, with no correction.", "check_against_measurements": {"summary": "Against measurements on amorphous metals, this method's mean error, and its root-mean-square error in a change, were: density 3% high and 9% (31 cases); Young's modulus 9% low and 17% (58 cases, and 2 with no value). Over amorphous materials of all sorts, they were 1% high and 2% for 50 bond lengths, and 1% high and 13% for 53 coordination numbers. No formation energy or thermal conductivity was compared. Magnetisations were compared almost only for alloys rich in Fe, Co and Ni. The spins start parallel, so a dilute alloy can keep a moment here and really be no ferromagnet, as Co₄₅Y₅₅ did, with 0.12 T. Moduli for which DFT relaxed the atoms under strain, as here, weren't compared with measurements. In those that were, a learned potential proposed how the atoms shift, which relaxes them less fully, and so gives stiffer values. So this record's method is probably further below measured moduli, on average, than that comparison shows.", "properties": {"density": {"bar": "missed, with an error in a change of 9%, against a bar of 5.5% and 80% for predicting no change", "least_change_taken_as_resolved": "10%"}, "Young's modulus": {"bar": "unchecked", "least_change_taken_as_resolved": "22%"}}}, "atoms_in_the_cell": {"Si": 35, "W": 65}, "density_g_per_cm3": 14.295, "youngs_modulus_gpa": 216.2, "mean_coordination": 12.38, "mean_bond_length_angstrom": 2.792, "formation_energy_ev_per_atom": 0.121, "bulk_modulus_gpa": 245.583, "shear_modulus_gpa": 79.88, "failures": [], "structure_from_the_learned_potential": {"cubic_cell_side_angstrom": 11.447, "positions_angstrom": {"Si": [[10.762, 1.943, 8.047], [0.015, 9.892, 8.662], [4.074, 10.723, 0.053], [10.636, 10.677, 2.338], [7.393, 0.646, 3.818], [7.359, 6.843, 7.275], [5.747, 8.434, 0.261], [6.977, 10.609, 9.823], [2.696, 3.886, 5.596], [2.7, 6.923, 5.738], [1.164, 1.928, 3.228], [9.042, 7.216, 3.754], [2.1, 7.605, 0.424], [1.983, 2.535, 11.207], [9.789, 4.296, 5.129], [9.663, 3.669, 0.59], [4.886, 0.141, 3.866], [0.763, 4.17, 1.217], [0.304, 9.053, 0.134], [4.188, 0.958, 7.324], [2.631, 10.925, 3.058], [6.879, 9.64, 7.611], [2.434, 6.693, 3.127], [3.748, 3.997, 9.52], [5.906, 4.91, 2.427], [8.282, 7.21, 0.048], [0.686, 5.301, 8.899], [5.087, 5.633, 6.298], [5.421, 9.257, 3.917], [10.223, 3.234, 2.941], [2.748, 8.743, 7.806], [10.81, 5.839, 2.298], [10.021, 6.638, 8.704], [8.409, 2.814, 8.538], [10.251, 11.1, 11.083]], "W": [[3.251, 4.104, 2.801], [7.177, 3.307, 0.82], [8.079, 10.961, 5.892], [7.318, 5.683, 4.593], [0.83, 11.072, 4.671], [4.77, 6.793, 4.099], [10.75, 6.022, 11.247], [9.767, 8.706, 10.203], [6.88, 8.064, 9.517], [9.58, 6.627, 6.132], [4.576, 3.349, 7.3], [4.434, 3.534, 0.409], [5.918, 10.662, 1.839], [0.742, 5.4, 6.319], [0.707, 0.842, 9.7], [5.953, 0.98, 11.262], [3.502, 1.323, 1.628], [5.702, 5.69, 8.71], [1.719, 3.048, 7.985], [4.649, 10.262, 8.887], [10.195, 4.302, 7.62], [6.158, 3.223, 9.697], [3.099, 1.332, 5.019], [6.076, 1.64, 5.607], [5.118, 3.891, 4.624], [7.281, 8.402, 5.287], [7.861, 3.222, 3.85], [1.079, 8.977, 2.535], [2.032, 11.251, 7.258], [0.228, 7.183, 4.27], [1.531, 11.209, 0.753], [2.971, 9.258, 4.962], [6.783, 7.582, 2.356], [4.111, 6.307, 1.198], [10.172, 9.333, 4.762], [8.389, 0.912, 1.595], [7.292, 4.201, 6.799], [9.253, 8.829, 7.517], [11.216, 3.407, 10.16], [8.005, 9.885, 0.416], [8.934, 2.022, 6.237], [4.976, 7.928, 7.141], [4.014, 7.607, 9.983], [0.45, 2.407, 5.778], [9.156, 11.372, 8.702], [0.832, 4.474, 3.822], [2.24, 10.044, 9.945], [2.965, 5.934, 8.103], [8.704, 1.707, 10.631], [5.723, 2.132, 2.614], [9.974, 8.17, 1.744], [3.634, 1.344, 9.688], [6.625, 0.987, 8.169], [8.404, 5.435, 1.843], [6.222, 5.774, 11.302], [10.758, 11.271, 6.655], [1.053, 7.687, 9.534], [0.581, 8.591, 6.491], [5.059, 10.462, 6.125], [8.179, 9.826, 3.185], [9.941, 0.885, 4.022], [3.799, 8.843, 2.009], [11.15, 1.67, 1.077], [2.19, 5.278, 10.942], [8.486, 4.849, 10.057]]}}, "structure_relaxed_by_dft": {"cubic_cell_side_angstrom": 11.453, "positions_angstrom": {"Si": [[10.688, 1.908, 8.057], [0.01, 9.803, 8.682], [4.017, 10.749, 0.055], [10.588, 10.68, 2.286], [7.442, 0.725, 3.868], [7.403, 6.885, 7.272], [5.793, 8.446, 0.256], [6.813, 10.726, 9.927], [2.651, 3.872, 5.621], [2.723, 6.914, 5.726], [1.165, 2.051, 3.264], [9.067, 7.25, 3.732], [2.166, 7.625, 0.444], [1.927, 2.482, 11.22], [9.844, 4.21, 5.196], [9.632, 3.64, 0.567], [4.895, 0.135, 3.86], [0.757, 4.158, 1.241], [0.333, 8.976, 0.076], [4.121, 0.993, 7.333], [2.616, 10.892, 3.052], [6.88, 9.762, 7.625], [2.449, 6.651, 3.151], [3.753, 4.013, 9.555], [5.916, 4.917, 2.444], [8.254, 7.184, 0.042], [0.794, 5.194, 8.941], [5.084, 5.67, 6.322], [5.399, 9.283, 3.954], [10.169, 3.347, 2.92], [2.787, 8.727, 7.773], [10.839, 5.854, 2.255], [10.421, 6.748, 8.462], [8.394, 2.766, 8.533], [10.374, 11.016, 11.126]], "W": [[3.205, 4.064, 2.838], [7.152, 3.295, 0.778], [8.131, 10.983, 5.893], [7.336, 5.752, 4.585], [0.826, 11.135, 4.718], [4.793, 6.844, 4.107], [10.781, 5.971, 11.203], [9.805, 8.519, 10.193], [6.97, 8.235, 9.526], [9.618, 6.587, 6.06], [4.593, 3.373, 7.305], [4.421, 3.582, 0.458], [5.905, 10.66, 1.832], [0.755, 5.431, 6.396], [0.633, 0.769, 9.645], [5.86, 1.045, 11.326], [3.419, 1.329, 1.653], [5.754, 5.753, 8.722], [1.723, 2.901, 7.989], [4.631, 10.289, 8.875], [10.206, 4.293, 7.701], [6.166, 3.23, 9.69], [3.08, 1.351, 4.946], [6.008, 1.652, 5.625], [5.129, 3.931, 4.653], [7.31, 8.475, 5.28], [7.874, 3.297, 3.893], [1.031, 9.007, 2.461], [2.016, 11.233, 7.223], [0.284, 7.203, 4.235], [1.472, 11.158, 0.75], [2.924, 9.287, 4.988], [6.776, 7.609, 2.365], [4.131, 6.336, 1.27], [10.21, 9.35, 4.718], [8.342, 0.954, 1.622], [7.3, 4.242, 6.808], [9.251, 8.786, 7.433], [11.2, 3.361, 10.162], [8.083, 10.005, 0.363], [8.857, 2.022, 6.182], [5.007, 7.976, 7.107], [4.056, 7.628, 10.001], [0.403, 2.385, 5.82], [9.054, 10.977, 8.856], [0.79, 4.528, 3.873], [2.247, 10.068, 9.883], [3.027, 5.91, 8.111], [8.775, 1.587, 10.617], [5.693, 2.149, 2.688], [9.924, 8.157, 1.681], [3.61, 1.358, 9.718], [6.61, 1.007, 8.163], [8.401, 5.428, 1.843], [6.212, 5.787, 11.283], [10.724, 11.253, 6.722], [1.153, 7.638, 9.533], [0.559, 8.551, 6.528], [5.068, 10.513, 6.118], [8.156, 9.903, 3.17], [10.008, 0.916, 3.973], [3.82, 8.889, 2.009], [11.172, 1.684, 1.073], [2.238, 5.264, 11.046], [8.478, 4.785, 10.041]]}}, "run_times": ["tight r²SCAN relaxation in our DFT code, 5 runs (100 atoms): 29 to 67 s each on 16 vCPUs (AMD EPYC, Intel Xeon).", "r²SCAN relaxations in our DFT code at a strain of each sign, 27 runs (100 atoms): 33 to 111 s each on 16 vCPUs (AMD EPYC, Intel Xeon)."]}